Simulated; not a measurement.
{"formula": "FeSb2O4", "space_group": "P4_2/mbc", "property": "effective masses", "method": {"name": "r²SCAN+U without spin–orbit coupling or phonons, as the bare bands' conductivity masses, averaged over each edge's carriers at 300 K", "program": "The DFT code and BoltzTraP2 26.3.1"}, "notes": ["A carrier's mass is the harmonic mean over directions.", "The distance to the next band is the least at one k-point, among the states within 0.1 eV of the edge.", "The moments are held in their order, which a real crystal may have lost at 300 K. Another order, even of nearly the same energy, can halve or double a heavy mass.", "Values are capped at 50 mₑ. A heavier mass is only rough, and the interpolation's noise can make it far too light.", "These masses can depend strongly on the U, and with the same U two codes differed by a quarter in one of our tests. Real carriers in such a crystal may hop as small polarons, which are left out.", "The remaining notes are on the crystal's structure and ground state.", "In our tests on oxides, the gap in r²SCAN with a U missed measured ones by 0.5 eV on average, and was about as often too wide as too narrow.", "r²SCAN+U can choose the wrong magnetic order, or give one to a crystal that really has none."], "caution": "Some of these results are doubtful; see the notes after them.", "structure": {"cell": {"a": 8.694, "c": 5.916}, "sites": [["Fe", "4d", 0, 0.5, 0.25], ["Sb", "8h", 0.1661, 0.1768, 0], ["O", "8g", 0.1793, 0.6793, 0.25], ["O", "8h", 0.1398, 0.3987, 0]], "relaxed_in": "r²SCAN+U (U = 2.5 eV on Fe)", "starting_structure": "a measured one from the Crystallography Open Database"}, "values": {"electron_mass_mₑ": 1.2, "electron_masses_by_direction_mₑ": {"in the ab plane": 3.6, "along c": 0.5}, "electron_density_of_states_mass_mₑ": 1.9, "effective_density_of_conduction_states_at_300_K_per_cm3": 6.6e+19, "conduction_bottom_at": "Γ", "distance_to_the_next_conduction_band_of_its_spin_eV": 0.15, "hole_mass_mₑ": "over 50", "hole_masses_by_direction_mₑ": {"in the ab plane": "over 50", "along c": 42}, "hole_density_of_states_mass_mₑ": 28, "effective_density_of_valence_states_at_300_K_per_cm3": 3.7e+21, "valence_top_at": "Γ", "distance_to_the_next_valence_band_of_its_spin_eV": 0.0}, "ground_state": {"method": "r²SCAN+U", "program": "dft", "energy_above_hull_meV_per_atom": 0, "magnetic_order": "antiferromagnetic"}, "notes_on_the_results": {"notes": ["Holes, whose edge lies at Γ: 100 mₑ in the ab plane and 42.1 along c, with a harmonic mean of 69. Their density-of-states mass, with all bands and valleys, is 28.0 mₑ. Two bands of one spin meet at the edge."], "on_the_method": {"known_error": "We have no test on magnets or on bands as narrow as its holes', whose masses depend strongly on the functional and the U, and whose real carriers often hop as small polarons."}}, "run_times": {"this_property": ["r²SCAN+U single point with band energies, 6 runs (28 atoms, 90 k-points, spin-polarised): from 34 s (bands at 24 k-points) to 3.7 min (bands at 320 k-points) on 16 vCPUs (AMD EPYC), summing to 12 min.", "BoltzTraP2, band interpolation and Boltzmann transport (28 atoms, 10 bands, 369 irreducible k-points): 13 s on 4 vCPUs (Intel Xeon).", "Together these used 3.3 vCPU-hours."]}}